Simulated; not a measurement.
{"formula": "LaMnGa3", "space_group": "Pm-3m", "property": "altermagnetism and spin splitting", "method": {"name": "r²SCAN", "program": "dft", "known_error": "Its classing of a given order agreed with a second analysis for all 137 antiferromagnets in our tests, so it is as sure as the calculated order and structure."}, "notes": ["In the calculated order, spins are opposed in all of the Mn–Mn pairs at 4.67 Å and in none at 6.61 Å. The real crystal's pattern can be another.", "The remaining notes are on the crystal's structure and ground state.", "r²SCAN can give a metal moments that are too large, or that the real one lacks, and can choose the wrong order."], "structure": {"cell": {"a": 4.673}, "sites": [["La", "1a", 0, 0, 0], ["Mn", "1b", 0.5, 0.5, 0.5], ["Ga", "3c", 0, 0.5, 0.5]], "relaxed_in": "r²SCAN", "starting_structure": "a calculated one from the Alexandria database"}, "values": {"is_altermagnet": false, "largest_spin_moment_within_a_sphere_μB": 2.35}, "ground_state": {"method": "r²SCAN", "program": "dft", "energy_above_hull_meV_per_atom": 126, "magnetic_order": "antiferromagnetic"}, "notes_on_the_results": {"notes": ["It isn't an altermagnet, since a translation takes one spin's atoms to the other's, which makes the two spins' bands the same at every k-point. None of the orders that were searched is one."]}}